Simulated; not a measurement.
{"formula": "TlInSe2", "space_group": "I4/mcm", "property": "the gap in a hybrid whose exact exchange follows the crystal's screening at every distance", "method": {"name": "a range-separated dielectric-dependent hybrid, starting from the crystal as relaxed in r²SCAN+rVV10", "program": "dft", "run_in": "DD-RSH-CAM with spin–orbit coupling", "in_general": "DD-RSH-CAM (Chen et al., 2018, Phys. Rev. Materials 2, 073803) has full exact exchange at short range, and at long range a share 1/ε∞, by r²SCAN. Elements beyond Ni bring spin–orbit coupling, except beside some lanthanides. Zero-point motion is omitted. On 37 semiconductors without O or Cu, at measured cells, its mean error was 0.16 eV, and plain HSE06's 0.22. Many oxides' gaps are 0.5 to 1 eV too wide. The DFT code gives the permittivity, the screening and the levels. Our own scripts fit the range, and find the band edges, taking levels between the k-mesh's points from a like hybrid of shorter range."}, "values": {"band_gap_by_DD-RSH-CAM_in_eV": 1.01, "excess_of_the_least_direct_gap_over_the_band_gap_by_DD-RSH-CAM_in_eV": 0, "electronic_permittivity_by_r²SCAN": 8.44, "inverse_range_of_the_screening_in_Å⁻¹": 1.19}, "structure": {"cell": {"a": 8.06, "c": 6.859}, "sites": [["Tl", "4a", 0, 0, 0.25], ["In", "4b", 0, 0.5, 0.25], ["Se", "8h", 0.1736, 0.6736, 0]], "relaxed_in": "r²SCAN+rVV10", "starting_structure": "a measured one from the Crystallography Open Database"}, "notes_on_the_results": {"notes": ["The DFT code calculated the crystal as relaxed in r²SCAN+rVV10, with no atom moved, and made its orbitals self-consistent in the dielectric-dependent hybrid DD-RSH-CAM. Here its share of exact exchange falls from 100% at short range to 11.9% at long range, and the rest is PBE's. The share is half way down when two electrons are 0.40 Å apart.", "The share at long range is the inverse of the electronic permittivity, which by perturbation theory in r²SCAN is 8.44, the mean of the principal values 8.14, 8.14 and 9.03.", "The inverse range, μ = 1.19 Å⁻¹, is fitted to the screening, as calculated at 930 wavevectors in the random-phase approximation on r²SCAN's bands.", "Band gap in DD-RSH-CAM, with spin–orbit coupling: 1.01 eV, direct, at the zone-boundary point k = (1, 0, 0). Without the coupling the band gap is 1.19 eV. Here k is in the reciprocal axes of the conventional cell."]}, "run_times": {"this_calculation": ["r²SCAN DFPT permittivity and Born charges with their ground state (8 atoms, 5×5×5 k-mesh, 6×6×6 k-mesh for the field's response in a reduced basis): 2.3 min on 16 vCPUs (Intel Xeon).", "RPA@r²SCAN dielectric matrix at one q-point with its ground state (8 atoms, 3 k-points, 929 empty bands, 150 eV screening cutoff): 10 s on 16 vCPUs (AMD EPYC).", "DD-RSH-CAM single point (8 atoms, 4×4×4 k-mesh): 63 s on 16 vCPUs (Intel Xeon).", "DD-RSH-CAM's screened stand-in single point with band energies (8 atoms, 4×4×4 k-mesh, bands at 2 k-points): 28 s on 16 vCPUs (AMD EPYC).", "r²SCAN+SOC single point with band energies (8 atoms, 45 k-points, with a search for the band edges over many further k-points): 45 s on 16 vCPUs (AMD EPYC).", "DD-RSH-CAM+SOC single point (8 atoms, 4×4×4 k-mesh): 5.2 min on 16 vCPUs (AMD EPYC).", "Together these used 2.6 vCPU-hours."]}}